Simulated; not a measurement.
{"formula": "KNa2CrBr6", "space_group": "R3", "property": "magnetic ground state among collinear orders", "method": {"name": "r²SCAN+U+rVV10 (U = 1 eV on Cr)", "program": "dft", "known_error": "On oxides and halides with a U in our tests, it told rightly whether a magnet has a net moment or is an antiferromagnet in 158 of 184, missed measured ordered moments by 0.3 μB on average, and gave an order to 10 of 11 that really have none. Its competing phases and elements may have used any of our builds. Put on one zero, their energies agreed within 0.13 meV per atom in nine of ten, but about one magnetic run in fifty ended in another state."}, "notes": ["The moments are spins alone, and a site's is that within a sphere whose radius is about 0.4 of its atom's shortest bond.", "A label such as Br2 counts that element's sites, in the structure's order.", "In our tests on five chlorides and bromides, the gap in r²SCAN with a U was up to 1.5 eV too narrow."], "caution": "Some of these results are doubtful; see the notes after them.", "structure": {"cell": {"a": 7.216, "c": 19.573}, "sites": [["K", "3a", 0, 0, 0], ["Na", "3a", 0, 0, 0.1884], ["Na", "3a", 0, 0, 0.7061], ["Cr", "3a", 0, 0, 0.5139], ["Br", "9b", 0.0447, 0.3722, 0.1072], ["Br", "9b", 0.0665, 0.6906, 0.2582]], "relaxed_in": "r²SCAN+U+rVV10 (U = 1 eV on Cr)", "starting_structure": "a calculated one from the Alexandria database"}, "values": {"magnetic_order": "ferromagnetic", "kind_of_order_is_decided_in_this_method": true, "net_moment_μB_per_formula_unit": 3.0, "magnetisation_T": 0.12, "site_moments_μB": {"Cr": 2.92, "Br2": -0.03}, "list_of_orders": [{"order": "parallel spins", "energy_meV_per_magnetic_atom": 0}, {"order": "spins opposed in 2/3 of the Cr–Cr pairs at 7.22 Å and 1/3 at 7.74 Å", "energy_meV_per_magnetic_atom": 0.6}, {"order": "spins opposed in 2/3 of the Cr–Cr pairs at 7.22 Å and 2/3 at 7.74 Å", "energy_meV_per_magnetic_atom": 0.9}, {"order": "spins opposed in none of the Cr–Cr pairs at 7.22 Å and all at 7.74 Å", "energy_meV_per_magnetic_atom": 1.1}]}, "ground_state": {"method": "r²SCAN+U+rVV10", "program": "dft", "energy_above_hull_meV_per_atom": 54}, "notes_on_the_results": {"notes": ["By their coarse meshes of k-points, the list's energies can be several meV off.", "The spins lie 7.2 Å or more apart and hardly couple, so they would be paramagnetic at all but the lowest temperatures.", "This is the lowest state found from five collinear starts. The list's distances and energies, per Cr, are from rougher runs with fewer k-points, on the structure relaxed from parallel spins. With the full k-points, and relaxed only where that promised a gain, the best other state lies 0.6 meV per Cr higher. The list leaves out the state without moments, which lies at +3354."]}}